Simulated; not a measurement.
{"formula": "Sr2MgZn6", "space_group": "P-3m1", "property": "relaxed structure and formation energy", "method": {"name": "r²SCAN", "program": "dft", "known_error": "On alloys and other crystals with few anions or none in our tests, it missed measured formation enthalpies by 0.05 eV per atom and volumes by 1.5% on average. Its competing phases and elements may have used any of our builds. Put on one zero, their energies agreed within 0.13 meV per atom in nine of ten, but about one magnetic run in fifty ended in another state."}, "notes": ["A learned potential took the relaxation's first steps, and DFT finished it. No distortion of lower symmetry was looked for, except any that an order of spins or orbitals brings, so the crystal may be unstable against one.", "The hull is built from a list of measured and predicted phases of these elements, in the same method. Most of those were relaxed by a learned potential and then loosely by DFT, which in a few left the potential's cell as it was.", "The states at the Fermi level are averaged over about 0.1 eV.", "The formation energy is relative to fcc Sr (ferromagnetic in r²SCAN, unlike the real metal; the moments lower that metal by about 8 meV per Sr atom), hcp Mg and hcp Zn.", "Our list of phases has no other structure of this formula, so none was compared."], "structure": {"cell": {"a": 6.015, "c": 6.164}, "sites": [["Sr", "2d", "1/3", "2/3", 0.1469], ["Mg", "1a", 0, 0, 0], ["Zn", "6i", 0.1816, 0.8184, 0.6442]], "relaxed_in": "r²SCAN", "before_relaxation": {"source": "a calculated one from the Alexandria database", "space_group": "P-3m1", "cell": {"a": 6.02, "c": 6.356}, "sites": [["Sr", "2d", "1/3", "2/3", 0.1456], ["Mg", "1a", 0, 0, 0], ["Zn", "6i", 0.178, 0.822, 0.6474]]}}, "values": {"formation_energy_eV_per_atom": -0.159, "energy_above_hull_meV_per_atom": 74, "cohesive_energy_eV_per_atom": 1.73, "band_gap_eV": 0.0, "states_at_fermi_level_per_eV_per_atom": 0.49, "unenhanced_sommerfeld_coefficient_mJ_per_K2_per_mol_of_atoms": 1.16, "density_g_per_cm3": 5.09, "volume_Å3_per_atom": 21.46, "magnetic_order": "none", "dimensions_of_bonding": 3, "is_polar": false, "nearest_neighbours_Å": {"Zn–Zn": 2.6, "Mg–Zn": 2.9, "Sr–Zn": 3.28}, "neighbours": {"Sr": "12 Zn (6 at 3.28, 3 at 3.45 and 3 at 3.48 Å), 3 Mg at 3.59 Å and 3 Sr at 3.92 Å", "Mg": "6 Zn at 2.90 Å and 6 Sr at 3.59 Å [icosahedron]", "Zn": "6 Zn (2 at 2.60, 2 at 2.74 and 2 at 3.28 Å), 1 Mg at 2.90 Å and 4 Sr (2 at 3.28, 1 at 3.45 and 1 at 3.48 Å)"}, "lowest_mixture_of_other_formulas": [{"formula": "SrZn5", "space_group": "Pnma", "share_of_atoms": 0.556, "formation_energy_eV_per_atom": -0.26, "structure_is_from": "the Materials Project"}, {"formula": "SrZn2", "space_group": "Imma", "share_of_atoms": 0.222, "formation_energy_eV_per_atom": -0.246, "structure_is_from": "the Materials Project"}, {"formula": "SrMg2Zn", "space_group": "Cmcm", "share_of_atoms": 0.222, "formation_energy_eV_per_atom": -0.156, "structure_is_from": "Alexandria"}], "energy_above_that_mixture_meV_per_atom": 74}, "notes_on_the_results": {"notes": ["No lower state came from starting with parallel spins."]}, "run_times": {"relaxation_and_ground_state": ["The learned potential PET-MAD, first guess at the structure, which DFT may not use (9 atoms): 12 s on 4 vCPUs (AMD EPYC).", "r²SCAN single point, 5 runs (9 atoms): from 8 s (180 k-points, light settings) to 16 s (486 k-points) on 4 vCPUs (AMD EPYC), summing to 59 s.", "r²SCAN relaxation (9 atoms, 243 k-points, 5 steps): 8 s on 16 vCPUs (AMD EPYC).", "r²SCAN single point with band energies (9 atoms, 336 k-points, bands at 131 k-points): 9 s on 16 vCPUs (AMD EPYC).", "Together these used 9.3 vCPU-minutes."]}}